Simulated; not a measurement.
{"formula": "Ta4Ru5Zn", "space_group": "P4/mmm", "property": "Bader charges", "method": {"name": "r²SCAN, with Bader's analysis of the density", "program": "our DFT code", "known_error": "In our tests on over 100 crystals, our DFT code's and VASP's mean charges of an element differed by 0.01 e in the median, and by about 0.3 e at most, in perchlorates, where our DFT code's match a calculation with all the electrons."}, "notes": ["Sites are numbered by element in the order of the structure's list, and are given only where an element's atoms differ by 0.05 e or more.", "A Bader charge is not an oxidation state: in a salt it's usually smaller, and in an alloy it also counts how the atoms share the space.", "Our own script averages the atoms' charges, and gives any maximum of the density on a bond between two like atoms of a non-metal or metalloid to those atoms.", "Electrons between the atoms, as in an electride, count as an atom's unless the density has a maximum there.", "The values leave out spin–orbit coupling.", "The remaining notes are on the crystal's structure and ground state.", "The magnetic orders were compared without spin–orbit coupling, which is strong on Ru, and can change which is lowest."], "caution": "The crystal's structure or ground state is in some doubt; see the notes after the results.", "structure": {"cell": {"a": 3.16, "c": 15.322}, "sites": [["Ta", "2g", 0, 0, 0.1023], ["Ta", "2g", 0, 0, 0.3114], ["Ru", "1c", 0.5, 0.5, 0], ["Ru", "2h", 0.5, 0.5, 0.204], ["Ru", "2h", 0.5, 0.5, 0.402], ["Zn", "1b", 0, 0, 0.5]], "relaxed_in": "r²SCAN", "starting_structure": "a calculated one from the Open Quantum Materials Database"}, "values": {"mean_charges_e": {"Ta": 1.28, "Ru": -1.07, "Zn": 0.24}, "charges_of_unlike_sites_e": {"Ta1": 1.21, "Ta2": 1.34, "Ru1": -1.2, "Ru2": -1.18, "Ru3": -0.9}, "mean_basin_volumes_Å3": {"Ta": 13.1, "Ru": 17.8, "Zn": 11.7}}, "ground_state": {"method": "r²SCAN", "program": "our DFT code", "energy_above_hull_meV_per_atom": 46, "magnetic_order": "ferromagnetic", "kind_of_order_is_decided_in_this_method": false}, "notes_on_the_results": {"notes": ["The remaining notes are on the crystal's structure and ground state.", "The magnetic order is undecided, since the lowest states are too close to rank with confidence. DFT often gives a metal weak moments that the real one lacks, so this one's may not be real."]}, "run_times": {"this_property": ["Our DFT code, r²SCAN single point with Bader charges (10 atoms, 576 k-points, spin-polarised): 82 s on 4 vCPUs (AMD EPYC)."]}}